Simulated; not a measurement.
{"formula": "Sr3Ca5Te8", "space_group": "R-3m", "property": "relaxed structure and formation energy", "method": {"name": "r²SCAN+rVV10", "program": "dft", "known_error": "On compounds with a large volume per atom in our tests, it missed measured formation enthalpies by 0.06 eV per atom and volumes by 1.7% on average. Its competing phases and elements may have used any of our builds. Put on one zero, their energies agreed within 0.13 meV per atom in nine of ten, but about one magnetic run in fifty ended in another state."}, "notes": ["A learned potential took the relaxation's first steps, and DFT finished it. No distortion of lower symmetry was looked for, except any that an order of spins or orbitals brings, so the crystal may be unstable against one.", "The values with spin–orbit coupling rest on a further run, with no atom moved. All the others leave it out.", "The hull is built from a list of measured and predicted phases of these elements, in the same method. Most of those were relaxed by a learned potential and then loosely by DFT, which in a few left the potential's cell as it was.", "A label such as Ca1 counts that element's sites, in the structure's order.", "The formation energy is relative to fcc Sr (ferromagnetic in r²SCAN+rVV10, unlike the real metal; the moments lower that metal by about 8 meV per Sr atom), fcc Ca and trigonal Te.", "Our list of phases has no other structure of this formula, so none was compared.", "The gap in r²SCAN+rVV10 is typically 20 to 30% too narrow, by our tests.", "With spin–orbit coupling a gap in r²SCAN+rVV10 is usually too narrow, so it needn't be nearer the real one than the gap without."], "structure": {"cell": {"a": 9.147, "c": 22.417}, "sites": [["Sr", "9d", 0.5, 0, 0.5], ["Ca", "3a", 0, 0, 0], ["Ca", "3b", 0, 0, 0.5], ["Ca", "9e", 0.5, 0, 0], ["Te", "6c", 0, 0, 0.2543], ["Te", "18h", 0.1638, 0.8362, 0.5862]], "relaxed_in": "r²SCAN+rVV10", "before_relaxation": {"source": "a calculated one from the Alexandria database", "space_group": "R-3m", "cell": {"a": 9.221, "c": 22.597}, "sites": [["Sr", "9d", 0.5, 0, 0.5], ["Ca", "3a", 0, 0, 0], ["Ca", "3b", 0, 0, 0.5], ["Ca", "9e", 0.5, 0, 0], ["Te", "6c", 0, 0, 0.2543], ["Te", "18h", 0.1638, 0.8362, 0.5862]]}}, "values": {"formation_energy_eV_per_atom": -1.961, "energy_above_hull_meV_per_atom": 9, "cohesive_energy_eV_per_atom": 4.27, "band_gap_eV": 1.94, "gap_is_direct": true, "least_direct_gap_eV": 1.94, "density_g_per_cm3": 4.55, "volume_Å3_per_atom": 33.84, "magnetic_order": "none", "formation_energy_with_spin_orbit_eV_per_atom": -1.952, "band_gap_with_spin_orbit_eV": 1.66, "least_direct_gap_with_spin_orbit_eV": 1.66, "dimensions_of_bonding": 3, "is_polar": false, "nearest_neighbours_Å": {"Ca–Te": 3.18, "Sr–Te": 3.29}, "neighbours": {"Sr": "6 Te at 3.29 Å [SrTe₆ octahedron]", "Ca1": "6 Te at 3.24 Å [CaTe₆ octahedron]", "Ca2": "6 Te at 3.24 Å [CaTe₆ octahedron]", "Ca3": "6 Te at 3.18 Å [CaTe₆ octahedron]", "Te1": "3 Ca at 3.18 Å and 3 Sr at 3.29 Å", "Te2": "4 Ca (2 at 3.18 and 2 at 3.24 Å) and 2 Sr at 3.29 Å"}, "lowest_mixture_of_other_formulas": [{"formula": "CaTe", "space_group": "Fm-3m", "share_of_atoms": 0.625, "formation_energy_eV_per_atom": -1.927, "structure_is_from": "the Materials Project"}, {"formula": "SrTe", "space_group": "Fm-3m", "share_of_atoms": 0.375, "formation_energy_eV_per_atom": -2.04, "structure_is_from": "the Materials Project"}], "energy_above_that_mixture_meV_per_atom": 9}, "notes_on_the_results": {"notes": ["Through its 6 Te, Sr shares edges with 4 Sr and 8 Ca, and corners with 6 Ca. Through their 6 Te, Ca1 and Ca2 each share edges with 6 Sr and 6 Ca, and corners with 6 Ca (Ca–Te–Ca 177°). Through its 6 Te, Ca3 shares edges with 4 Sr and 8 Ca, and corners with 6 Sr.", "The relaxed crystal is itself among the listed phases, one from Alexandria.", "No moments survive from a start with parallel spins.", "The band gap is direct, at Γ."]}, "run_times": {"relaxation_and_ground_state": ["The learned potential PET-MAD, first guess at the structure, which DFT may not use (16 atoms): 22 s on 4 vCPUs (AMD EPYC).", "r²SCAN+rVV10 single point, 3 runs (16 atoms): from 10 s (16 k-points) to 16 s (4×4×4 k-mesh) on 4 vCPUs (AMD EPYC), summing to 42 s.", "r²SCAN+rVV10 relaxation (16 atoms, 16 k-points, 5 steps): 61 s on 4 vCPUs (AMD EPYC).", "r²SCAN+rVV10 single point with band energies (16 atoms, 16 k-points, bands at 35 k-points): 13 s on 16 vCPUs (AMD EPYC).", "r²SCAN+rVV10 single point with band energies (16 atoms, 16 k-points, bands at 3 k-points): 10 s on 4 vCPUs (AMD EPYC).", "r²SCAN+rVV10+SOC single point with band energies, 2 runs (16 atoms, 16 k-points): 16 s (bands at 7 k-points) and 24 s (with a search for the band edges over many further k-points) on 16 vCPUs (AMD EPYC).", "Together these used 23 vCPU-minutes."]}}